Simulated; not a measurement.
{"formula": "Au2GeS3", "space_group": "Cmc2_1", "property": "lattice thermal conductivity", "of": {"temperature_K": 300}, "method": {"name": "harmonic phonons by finite displacements in r²SCAN+rVV10", "program": "Our DFT code for the forces and phonopy 4.13 for the interpolation, with our own scripts for the force constants and sums", "known_error": "In our tests of r²SCAN, 11 of 136 crystals with a measured structure had an imaginary mode, and in 7 crystals whose lowest mode was at 20i to 73i cm⁻¹, VASP's lay within 9 cm⁻¹ of it."}, "notes": ["Wavevectors q are in the reciprocal axes of the conventional cell.", "The values leave out spin–orbit coupling."], "caution": "Some of these results are doubtful; see the notes after them.", "values": {"conductivity_W_per_m_K": null}, "structure": {"cell": {"a": 11.521, "b": 7.906, "c": 6.072}, "sites": [["Au", "8b", 0.138, 0.0065, 0], ["Ge", "4a", 0, 0.3608, 0.334], ["S", "4a", 0, 0.376, 0.707], ["S", "8b", 0.1629, 0.2192, 0.2584]], "relaxed_in": "r²SCAN+rVV10", "starting_structure": "a calculated one from the Alexandria database"}, "ground_state": {"method": "r²SCAN+rVV10", "program": "our DFT code", "energy_above_hull_meV_per_atom": 49, "magnetic_order": "none"}, "notes_on_the_results": {"notes": ["No conductivity was calculated, since the Boltzmann equation needs every phonon to be real.", "There are imaginary modes at 1 of the 6 wavevectors that were calculated. The lowest calculated mode is 12i cm⁻¹ at q = (1/2, 1/2, 0). It has 44% of its kinetic energy on S, 38% on Au and 18% on Ge. S moves furthest. So the crystal would probably distort at 0 K, unless zero-point motion prevents it. Heat can make such a structure stable, which harmonic phonons can't show.", "The remaining notes are on the crystal's structure and ground state.", "Learned potentials relaxed some other structures of this formula and put them higher, and DFT didn't calculate them, so one may still be lower.", "At its size, the gap in r²SCAN+rVV10 is typically 20 to 40% too narrow, by our tests, and can be under half the real one."]}, "run_times": {"this_property": ["Our DFT code, r²SCAN+rVV10 single point (12 atoms, 128 k-points): 22 s on 4 vCPUs (AMD EPYC).", "Our DFT code, r²SCAN+rVV10 single point, 89 runs: from 10 s (12 atoms, 128 k-points) to 36 s (24 atoms, 64 k-points) on 16 vCPUs, summing to 35 min.", "Our DFT code, r²SCAN DFPT permittivity and Born charges with their ground state (12 atoms, 105 k-points, further k-points of its own for the field's response): 47 s on 16 vCPUs (AMD EPYC).", "phonopy, phonon spectrum and thermal properties from given force constants (12 atoms): 2 s on 4 vCPUs (AMD EPYC).", "phonopy, phonon density of states from given force constants (12 atoms): 2 s on 4 vCPUs (AMD EPYC).", "Together these used 9.6 vCPU-hours."]}}